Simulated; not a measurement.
{"formula": "Sr6NiRu2O12", "space_group": "C2/m", "property": "magnetic ground state among collinear orders", "method": {"name": "r²SCAN+U (U = 2.4 eV on Ni)", "program": "dft", "known_error": "On oxides and halides with a U in our tests, it told rightly whether a magnet has a net moment or is an antiferromagnet in 158 of 184, missed measured ordered moments by 0.3 μB on average, and gave an order to 10 of 11 that really have none. Its competing phases and elements may have used one too. Put on one zero, their energies agreed within 0.13 meV per atom in nine of ten, but about one magnetic run in fifty ended in another state."}, "notes": ["The moments are spins alone, and a site's is that within a sphere whose radius is about 0.4 of its atom's shortest bond. That holds only a third to three quarters of a 4d or 5d ion's spin.", "A label such as O2 counts that element's sites, in the structure's order."], "caution": "Some of these results are doubtful; see the notes after them.", "structure": {"cell": {"a": 16.538, "b": 5.517, "c": 6.882, "beta": 113.59}, "sites": [["Sr", "4i", 0.112, 0, 0.7089], ["Sr", "4i", 0.2075, 0, 0.2907], ["Sr", "4i", 0.4516, 0, 0.7127], ["Ni", "2a", 0, 0, 0], ["Ru", "4i", 0.3339, 0, 0.0009], ["O", "4e", 0.25, 0.25, 0], ["O", "4i", 0.0561, 0, 0.3305], ["O", "4i", 0.2805, 0, 0.683], ["O", "4i", 0.3855, 0, 0.3162], ["O", "8j", 0.0859, 0.2581, 0.0001]], "relaxed_in": "r²SCAN+U (U = 2.4 eV on Ni)", "starting_structure": "a guess, made by putting other elements into another crystal's structure, and relaxing or resizing it with learned potentials"}, "values": {"magnetic_order": "antiferromagnetic", "kind_of_order_is_decided_in_this_method": true, "net_moment_μB_per_formula_unit": 0.0, "site_moments_μB": {"Ni": [1.68, -1.68], "Ru": [1.44, -1.44], "O2": [0.07, -0.07], "O3": [0.08, -0.08], "O4": [0.09, -0.09], "O5": [0.19, -0.19]}, "list_of_orders": [{"order": "the ground state's order (spins opposed in none of the Ni–Ru pairs at 3.89 Å, all of the Ru–Ru pairs at 3.95 Å, all at 6.84 Å and half at 6.88 Å)", "energy_meV_per_magnetic_atom": -51}, {"order": "spins opposed in none of the Ni–Ru pairs at 3.89 Å, all of the Ru–Ru pairs at 3.95 Å, none at 6.84 Å and half at 6.88 Å", "energy_meV_per_magnetic_atom": -50}, {"order": "spins opposed in half of the Ni–Ru pairs at 3.89 Å, all of the Ru–Ru pairs at 3.95 Å, all at 6.84 Å and half at 6.88 Å", "energy_meV_per_magnetic_atom": -27}, {"order": "parallel spins", "energy_meV_per_magnetic_atom": 0}, {"order": "spins opposed in all of the Ni–Ru pairs at 3.89 Å, all of the Ru–Ru pairs at 3.95 Å, none at 6.84 Å and half at 6.88 Å", "energy_meV_per_magnetic_atom": 0.5}, {"order": "Ni opposed to Ru (spins opposed in all of the Ni–Ru pairs at 3.89 Å, none of the Ru–Ru pairs at 3.95 Å, none at 6.84 Å and none at 6.88 Å)", "energy_meV_per_magnetic_atom": 63}]}, "ground_state": {"method": "r²SCAN+U", "program": "dft", "energy_above_hull_meV_per_atom": 0}, "notes_on_the_results": {"notes": ["By their coarse meshes of k-points, the list's energies can be several meV off.", "Spins are opposed in all of the Ru–Ru pairs at 3.91 Å and in none at 5.50 Å. The pairs that O bridges at over 140° are Ni–O–Ru at 3.90 Å (180°), all parallel; and Ru–O–Ru at 3.91 Å (180°), all opposed.", "This is the lowest state found from 14 collinear starts. The list's distances and energies, per Ni or Ru atom, are from rougher runs with fewer k-points, on the structure relaxed from parallel spins. With the two compared states relaxed and with the full k-points, this state lies 59 meV per Ni or Ru atom below parallel spins. The list leaves out further states, from −6.0 up.", "The crystal has moments on Ru, which has no U, and in our tests on such compounds the gap in r²SCAN+U was typically a third of HSE06's.", "The ground state leaves out spin–orbit coupling, which is strong on Ru, and can change or remove the moments, and with them the order and any gap."]}}